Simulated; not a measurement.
{"formula": "MgCuP", "space_group": "Pnma", "property": "point defect", "of": {"defect": "Cu on Mg's site"}, "method": {"name": "r²SCAN supercell at one k-point, searched from several starting structures in PBEsol, corrected for its size, and set against HSE06's band edges", "program": "VASP 6.6.1, with our DFT code for the band edges and the permittivity, and pydefect 0.10.1 for the correction", "known_error": "This sort of defect wasn't checked systematically, but donors' levels deeper than 0.1 eV were 0.4 eV from measured ones on average, and anion vacancies' 0.6 eV; formation energies were 0.5 eV off for Schottky and Frenkel pairs, nearly all in halides, and a like calculation of neutral oxygen vacancies was 0.8 eV off."}, "notes": ["Charges from +1 to −3 were calculated, in a supercell of 48 atoms whose images lie 9.6 Å apart. There, at one mean-value k-point, away from Γ, VASP relaxed 13 defect structures with PBEsol, and then, with r²SCAN, the best at each charge that the defect held. A relaxation stops, often at its first step in the second functional, once it is predicted to gain under 4 meV more in the first or 8 meV in the second, and that gain is counted. One that runs out of steps may have up to 50 meV left. The size correction (after Kumagai and Oba) uses a static permittivity of 20 to 23 by axis.", "Aligned by the mean electrostatic potential, HSE06's valence-band top lies 0.41 eV below r²SCAN's, and its conduction-band bottom 0.12 eV below r²SCAN's, whose gap is 0.21 eV with the supercell's settings. Unless it is said below, a deep level stays put while those edges move, so its depth changes by that edge's shift.", "Where Cu has a partly filled d or f shell, its levels are less sure, since r²SCAN misplaces such a shell.", "Only the nearest neighbours are listed, so longer bonds may be left out."], "caution": "The crystal's structure or ground state is in some doubt; see the notes after the results.", "structure": {"cell": {"a": 6.494, "b": 3.824, "c": 7.089}, "sites": [["Mg", "4c", 0.0311, 0.25, 0.1802], ["Cu", "4c", 0.1253, 0.25, 0.5615], ["P", "4c", 0.2537, 0.25, 0.8785]], "relaxed_in": "r²SCAN", "starting_structure": "a calculated one from the Materials Project"}, "values": {"host_band_gap_eV": 0.49, "stable_charges": [0, -1], "transition_levels": [{"charges": "0/-1", "above_valence_band_eV": 0.01, "below_conduction_band_eV": 0.48, "kind": "shallow acceptor"}], "formation_energy_with_fermi_level_at_valence_band_top_eV": {"0": 0.79, "-1": 0.8}, "formation_energy_with_fermi_level_in_mid_gap_eV": 0.55, "growth_for_these_energies": {"favours_the_defect": "most", "chemical_potentials_from_elements_at_0_K_eV": {"Cu": 0.0, "Mg": -1.17}, "in_equilibrium_with": ["solid Cu₂P from Alexandria"]}, "opposite_growth": {"chemical_potentials_from_elements_at_0_K_eV": {"Cu": 0.0, "Mg": -1.05}, "in_equilibrium_with": ["elemental Cu", "solid Mg₃P₂ from the Materials Project"], "adds_to_formation_energy_eV": 0.11}}, "ground_state": {"method": "r²SCAN", "program": "our DFT code", "energy_above_hull_meV_per_atom": 0, "magnetic_order": "none"}, "notes_on_the_results": {"notes": ["The level (0/−1) is shallow: no deeper state of its hole was found by a search that began in PBEsol, and a hydrogen-like model with a calculated band mass of 0.4 free-electron masses binds it by roughly 0.012 eV.", "At a charge of −1, it has 4 P at 2.35 to 2.84 Å and 6 Cu at 2.78 to 3.20 Å, where Mg had 5 P at 2.58 to 2.75 Å and 6 Cu at 2.77 to 3.14 Å (of which 1 P is now 2.91 Å away), and lies 0.3 Å off the site.", "The remaining notes are on the crystal's structure and ground state.", "In r²SCAN, a gap as narrow as this crystal's is often half the real one, or less."]}, "run_times": {"this_property": ["Our DFT code, r²SCAN single point (12 atoms, 54 k-points): 8 s on 4 vCPUs (AMD EPYC).", "Our DFT code, HSE06 single point with band energies (12 atoms, 108 k-points, bands at 3 k-points): 89 s on 16 vCPUs (AMD EPYC).", "Our DFT code, r²SCAN single point with band energies (12 atoms, 108 k-points, bands at 4 k-points): 9 s on 4 vCPUs (AMD EPYC).", "Our DFT code, r²SCAN DFPT Γ-point phonons, permittivity and Born charges with their ground state (12 atoms, 128 k-points, 432-point k-mesh for the density and further k-points of its own for the field's response): 1.9 min on 16 vCPUs (AMD EPYC).", "pydefect, finite-size charge corrections, 12 runs: 2 to 3 s each on 4 vCPUs (AMD EPYC), summing to 32 s.", "Its runs, timed or not, include those on the perfect crystal, and any on an element, but not those behind its hull of competing phases."]}}